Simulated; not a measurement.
{"formula": "La2(SeO4)3", "space_group": "C2/c", "property": "relaxed structure and formation energy", "method": {"name": "r²SCAN", "program": "dft", "known_error": "On oxides and halides in our tests, it missed measured formation enthalpies by 0.07 eV per atom and volumes by 1% on average. Its competing phases and elements may have used any of our builds. Put on one zero, their energies agreed within 0.13 meV per atom in nine of ten, but about one magnetic run in fifty ended in another state."}, "notes": ["A learned potential took the relaxation's first steps, and DFT finished it. No distortion of lower symmetry was looked for, except any that an order of spins or orbitals brings, so the crystal may be unstable against one.", "The hull is built from a list of measured and predicted phases of these elements, in the same method. Most of those were relaxed by a learned potential and then loosely by DFT, which in a few left the potential's cell as it was.", "A label such as Se1 counts that element's sites, in the structure's order.", "The formation energy is relative to double hcp La, trigonal Se and O₂ molecules.", "The gap in r²SCAN is typically 20 to 30% too narrow, by our tests."], "caution": "Some of these results are doubtful; see the notes after them.", "structure": {"cell": {"a": 22.697, "b": 7.084, "c": 7.196, "beta": 107.19}, "sites": [["La", "8f", 0.1321, 0.1469, 0.1263], ["Se", "4e", 0, 0.1714, 0.25], ["Se", "8f", 0.1845, 0.3192, 0.6752], ["O", "8f", 0.0278, 0.2932, 0.1026], ["O", "8f", 0.0592, 0.0358, 0.3646], ["O", "8f", 0.1463, 0.4846, 0.1114], ["O", "8f", 0.1495, 0.1819, 0.798], ["O", "8f", 0.1802, 0.1891, 0.4824], ["O", "8f", 0.2453, 0.1381, 0.1929]], "relaxed_in": "r²SCAN", "before_relaxation": {"source": "a guess, made by putting other elements into another crystal's structure, and relaxing or resizing it with learned potentials", "space_group": "C2/c", "cell": {"a": 22.65, "b": 7.086, "c": 7.217, "beta": 107}, "sites": [["La", "8f", 0.1327, 0.1458, 0.1324], ["Se", "4e", 0, 0.1678, 0.25], ["Se", "8f", 0.1839, 0.3211, 0.6774], ["O", "8f", 0.0275, 0.2897, 0.1015], ["O", "8f", 0.0596, 0.0335, 0.3639], ["O", "8f", 0.1456, 0.4832, 0.1102], ["O", "8f", 0.1488, 0.1853, 0.801], ["O", "8f", 0.1798, 0.189, 0.486], ["O", "8f", 0.2455, 0.1369, 0.193]]}}, "values": {"formation_energy_eV_per_atom": -1.741, "energy_above_hull_meV_per_atom": 0, "cohesive_energy_eV_per_atom": 4.65, "band_gap_eV": 4.81, "gap_is_direct": true, "least_direct_gap_eV": 4.81, "density_g_per_cm3": 4.25, "volume_Å3_per_atom": 16.25, "magnetic_order": "none", "dimensions_of_bonding": 3, "is_polar": false, "nearest_neighbours_Å": {"Se–O": 1.62, "La–O": 2.42}, "neighbours": {"La": "9 O at 2.42 to 2.93 Å", "Se1 and Se2": "4 O at 1.62 to 1.67 Å [SeO₄ tetrahedron, angles 102 to 116°]", "O1, O3 and O6": "1 Se at 1.62 to 1.63 Å and 1 La at 2.42 to 2.54 Å", "O2 and O5": "1 Se at 1.64 to 1.66 Å and 2 La (1 at 2.47 to 2.49 and 1 at 2.83 to 2.93 Å)", "O4": "1 Se at 1.67 Å and 2 La at 2.52 and 2.61 Å"}, "lowest_mixture_of_other_formulas": [{"formula": "La2(SeO3)3", "space_group": "Pnma", "share_of_atoms": 0.824, "formation_energy_eV_per_atom": -2.044, "structure_is_from": "the Materials Project"}, {"formula": "O2", "space_group": "C2/m", "share_of_atoms": 0.176, "formation_energy_eV_per_atom": -0.028, "structure_is_from": "the Materials Project"}], "energy_above_that_mixture_meV_per_atom": -53}, "measured": ["Measured on La2(SeO4)3 (phase not stated): formation enthalpy -688.2 kcal/mol, or -1.7555 eV/atom (298 K).", "Measured on La2(SeO4)3 (phase not stated): formation enthalpy -688.2 kcal/mol (298 K)."], "notes_on_the_results": {"notes": ["Through its 9 O, La shares faces with 2 La, edges with 2 Se, and corners with 5 Se. Through its 4 O, Se1 shares edges with 2 La, and corners with 2 La. Through its 4 O, Se2 shares an edge with 1 La, and corners with 4 La.", "Learned potentials relaxed some other structures of this formula and put them higher, and DFT didn't calculate them, so one may still be lower. The nearest is in space group R-3c, and is estimated to lie about 40 meV per atom higher.", "The relaxed crystal is itself among the listed phases, one built by analogy with a form of Pr₂S₃O₁₂.", "No moments survive from a start with parallel spins.", "The band gap is direct, at Γ. The valence bands are as high at a point near k = (0, 0.38, 0), to within 0.01 eV. Here k is in the reciprocal axes of the conventional cell."]}, "run_times": {"relaxation_and_ground_state": ["The learned potential PET-MAD, first guess at the structure, which DFT may not use (34 atoms): 19 s on 4 vCPUs (AMD EPYC).", "r²SCAN single point, 2 runs (34 atoms): 14 s (20 k-points, spin-polarised) and 18 s (72 k-points) on 16 vCPUs (AMD EPYC).", "r²SCAN relaxation (34 atoms, 20 k-points, 7 steps): 18 s on 16 vCPUs (AMD EPYC).", "r²SCAN single point with band energies, 2 runs (34 atoms, 20 k-points): 16 s (bands at 20 k-points) and 25 s (bands at 49 k-points) on 16 vCPUs (AMD EPYC).", "Together these used 26 vCPU-minutes."]}}